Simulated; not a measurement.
{"formula": "PrRh2Ge2", "space_group": "I4/mmm", "property": "Bader charges", "method": {"name": "r²SCAN, with Bader's analysis of the density", "program": "our DFT code", "known_error": "In our tests on ten compounds of lanthanides with 4f in the core, our DFT code's charge on the lanthanide was 0.03 to 0.08 e higher than VASP's, and no other element's differed by more."}, "notes": ["A Bader charge is not an oxidation state: in a salt it's usually smaller, and in an alloy it also counts how the atoms share the space.", "Our own script averages the atoms' charges, and gives any maximum of the density on a bond between two like atoms of a non-metal or metalloid to those atoms.", "Electrons between the atoms, as in an electride, count as an atom's unless the density has a maximum there.", "The remaining notes are on the crystal's structure and ground state.", "Pr is calculated as trivalent, with its 4f electrons held in the core, so their moment and levels are left out. Its PAW file is pslibrary's, regenerated with an added f projector that was set by agreement with VASP."], "caution": "The crystal's structure or ground state is in some doubt; see the notes after the results.", "values": {"mean_charges_e": {"Pr": 1.6, "Rh": -0.64, "Ge": -0.15}, "mean_basin_volumes_Å3": {"Pr": 19.9, "Rh": 18.7, "Ge": 17.1}}, "structure": {"cell": {"a": 4.165, "c": 10.539}, "sites": [["Pr", "2a", 0, 0, 0], ["Rh", "4d", 0, 0.5, 0.25], ["Ge", "4e", 0, 0, 0.3739]], "relaxed_in": "r²SCAN", "starting_structure": "a measured one from the Crystallography Open Database"}, "ground_state": {"method": "r²SCAN", "program": "our DFT code", "energy_above_hull_meV_per_atom": 0, "magnetic_order_without_4f_moments": "none"}, "notes_on_the_results": {"notes": ["The remaining notes are on the crystal's structure and ground state.", "Learned potentials relaxed some other structures of this formula and put them higher, and DFT didn't calculate them, so one may still be lower."]}, "run_times": {"this_property": ["Our DFT code, r²SCAN single point with Bader charges (5 atoms, 972 k-points): 23 s on 4 vCPUs (AMD EPYC)."]}}